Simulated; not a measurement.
{"formula": "CaCuSn", "space_group": "Imm2", "property": "vacancy", "of": {"defect": "Ca vacancy", "site": ["Ca", "2a", 0, 0, 0], "charge": 0}, "method": {"name": "r²SCAN supercell, relaxed in a fixed cell", "program": "dft", "known_error": "In 25 pure metals the vacancy's energy was 0.3 eV from the measured one on average and up to 1.1 eV off; no alloy or metallic compound was checked, and of magnetic compounds only two oxides, whose O vacancies were 0.3 and 0.9 eV too high."}, "notes": ["It is in a supercell of 72 atoms that repeats every 12.0 Å.", "In the compound the chemical potential of Ca is at most its element's, and wherever it is lower, the vacancy costs less by as much.", "An element's sites are numbered in the order in which the structure lists them.", "The values leave out spin–orbit coupling."], "structure": {"cell": {"a": 4.574, "b": 22.106, "c": 7.88}, "sites": [["Ca", "2a", 0, 0, 0], ["Ca", "2b", 0, 0.5, 0.0847], ["Ca", "4d", 0, 0.165, 0.083], ["Ca", "4d", 0, 0.3306, 0.0032], ["Cu", "4d", 0, 0.0725, 0.3789], ["Cu", "4d", 0, 0.2301, 0.71], ["Cu", "4d", 0, 0.3958, 0.3775], ["Sn", "4d", 0, 0.0998, 0.7064], ["Sn", "4d", 0, 0.2667, 0.381], ["Sn", "4d", 0, 0.4323, 0.7079]], "relaxed_in": "r²SCAN", "starting_structure": "a calculated one from the Materials Project"}, "values": {"formation_energy_with_its_atom_put_in_its_element_eV": 2.58, "the_same_with_no_atom_moved_eV": 2.84, "element_as": "fcc Ca (space group Fm-3m)", "change_of_net_moment_muB": 0.0}, "ground_state": {"method": "r²SCAN", "program": "dft", "energy_above_hull_meV_per_atom": 4, "magnetic_order": "none"}, "notes_on_the_results": {"notes": ["Of the sites that DFT relaxed, the cheapest is Ca1.", "Relaxing moves the nearest atoms: 6 Sn by 0.10 to 0.54 Å inwards; 6 Cu by 0.04 Å outwards; 2 Ca by 0.08 Å inwards. The only distance that shortens by 0.4 Å or more, to under 3.6 Å, is Sn–Sn, from 4.41 to 3.20 Å.", "One Ca lies 8.1 Å away, about as far as the supercell reaches, yet its bond to one Cu, which is 5.6 Å from the defect, goes from 3.41 to 3.20 Å. So the distortion may be that of the defect and its copies together, and a lone one's may differ. A learned potential (PET-OMat) gave DFT its first guesses. It also pushed the atoms around this vacancy to look for other minima, and the lowest that it reached in that way led DFT to the form that counts. Such a search can miss a still lower one. Also relaxed: Ca1 from its first guess, 0.06 eV higher (its largest move is Sn's 0.13 Å); Ca4, 0.23 eV higher (its largest move is Sn's 0.18 Å); Ca3, 0.27 eV higher (its largest move is Sn's 0.16 Å); Ca2, 0.37 eV higher. Part of that comparison is only on the relaxation's coarser k-points."]}, "run_times": {"this_property": ["The learned potential PET-OMat, relaxations of a supercell with a vacancy (71 atoms, 4 defect positions): 63 s on 16 vCPUs (AMD EPYC).", "r²SCAN relaxation in a fixed cell, 6 runs (18 k-points): from 2.8 min to 4.0 min (both of those: 71 atoms, 4 steps) on 16 vCPUs (Intel Xeon), summing to 20 min.", "r²SCAN single point, 17 runs: from 88 s (71 atoms, 18 k-points) to 13 min (71 atoms, 100 k-points) on 16 vCPUs, summing to 94 min.", "r²SCAN single point (18 atoms, 72 k-points): 93 s on 4 vCPUs (Intel Xeon).", "Together these used 31 vCPU-hours.", "Its runs, timed or not, include those on the perfect crystal, but not any shared ones behind its element's energy."]}}